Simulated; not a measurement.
{"formula": "SrFe(SeO4)2", "space_group": "P-1", "property": "electric field gradients and quadrupole couplings", "method": {"name": "r²SCAN+U (U = 2.5 eV on Fe)", "program": "dft", "known_error": "In our tests on 74 crystals, none a known magnet or with a U, 83 quadrupole couplings lay typically 10% from the measured ones, but small ones can be far off, and in four salts with nearly degenerate d orbitals Fe's Mössbauer splittings were mostly 1.6 to 3 times too large."}, "notes": ["The gradients are for atoms at rest. Vzz is the tensor's principal value of largest size. A coupling is the size of eQVzz/h, for the isotope's tabulated quadrupole moment Q (Stone, IAEA, INDC(NDS)-0833, 2021). A site's number counts its element's sites in the structure's order.", "The gradients are those of the magnetic state, whose order, uneven filling of the orbitals or slight distortion can give a site a gradient or an asymmetry that the structure's symmetry forbids. Where it makes a site's atoms differ, the largest is given. An NQR line leaves out the hyperfine field of that order, which would split it.", "The remaining notes are on the crystal's structure and ground state.", "The crystal's structure is within 0.1 Å of space group R-3.", "In our tests on oxides, the gap in r²SCAN with a U missed measured ones by 0.5 eV on average, and was about as often too wide as too narrow.", "r²SCAN+U can choose the wrong magnetic order, or give one to a crystal that really has none.", "With a U, an order of the d orbitals can distort a crystal far more than it really does."], "caution": "The crystal's structure or ground state is in some doubt; see the notes after the results.", "values": {"sites": {"Sr": {"Vzz_1e21_V_per_m2": 0.82, "asymmetry": 0.7, "isotope": "87Sr", "quadrupole_coupling_size_MHz": 6.04, "highest_NQR_line_MHz": 0.966}, "Fe": {"Vzz_1e21_V_per_m2": 20.3, "asymmetry": 0.01}, "Se": {"Vzz_1e21_V_per_m2": -1.19, "asymmetry": 0.68}, "O1": {"Vzz_1e21_V_per_m2": 17.2, "asymmetry": 0.28, "Vzz_axis": "towards a neighbouring Se", "isotope": "17O", "quadrupole_coupling_size_MHz": 10.6, "highest_NQR_line_MHz": 3.14}, "O2": {"Vzz_1e21_V_per_m2": 17.2, "asymmetry": 0.26, "Vzz_axis": "towards a neighbouring Se", "isotope": "17O", "quadrupole_coupling_size_MHz": 10.6, "highest_NQR_line_MHz": 3.15}, "O3": {"Vzz_1e21_V_per_m2": 16.2, "asymmetry": 0.0, "Vzz_axis": "towards a neighbouring Se", "isotope": "17O", "quadrupole_coupling_size_MHz": 10.1, "highest_NQR_line_MHz": 3.02}, "O4": {"Vzz_1e21_V_per_m2": 17.3, "asymmetry": 0.24, "Vzz_axis": "towards a neighbouring Se", "isotope": "17O", "quadrupole_coupling_size_MHz": 10.7, "highest_NQR_line_MHz": 3.17}}}, "structure": {"cell": {"a": 4.957, "b": 4.975, "c": 7.823, "alpha": 90.37, "beta": 108.38, "gamma": 119.61}, "sites": [["Sr", "1a", 0, 0, 0], ["Fe", "1g", 0, 0.5, 0.5], ["Se", "2i", 0.4935, 0.2455, 0.7399], ["O", "2i", 0.1308, 0.2218, 0.6763], ["O", "2i", 0.231, 0.457, 0.3227], ["O", "2i", 0.356, 0.6791, 0.0336], ["O", "2i", 0.4562, 0.9088, 0.6753]], "relaxed_in": "r²SCAN+U (U = 2.5 eV on Fe)", "starting_structure": "a calculated one from the Alexandria database"}, "ground_state": {"method": "r²SCAN+U", "program": "dft", "energy_above_hull_meV_per_atom": 94, "magnetic_order": "ferromagnetic", "kind_of_order_is_decided_in_this_method": false}, "notes_on_the_results": {"notes": ["By Löwdin's projections, O1's p orbital along the axis of Vzz holds 1.38 electrons, and the two across it 1.81 each on average; O2's p orbital along the axis of Vzz holds 1.38 electrons, and the two across it 1.81 each on average; O4's p orbital along the axis of Vzz holds 1.37 electrons, and the two across it 1.80 each on average. These counts move charge from anions to cations, so they compare only between sites with like neighbours, and to about 0.03 electron. In our tests such counts followed large changes of a gradient, but not always those of about 10%.", "The remaining notes are on the crystal's structure and ground state.", "The crystal's relaxation began in space group R-3 with 12 atoms in the primitive cell, and didn't keep that symmetry.", "The magnetic order is undecided, since the lowest states are too close to rank with confidence.", "The gap depends on the order: in r²SCAN+U and on the same k-points, another state, with opposed spins and no net moment, has a gap that is 0.07 eV wider.", "The electrons with a U may settle in several states, and this is the lowest that a search found in this cell."]}, "run_times": {"this_property": ["r²SCAN+U single point with electric field gradients (12 atoms, 256 k-points, spin-polarised): 32 s on 16 vCPUs (AMD EPYC).", "r²SCAN+U single point (12 atoms, 256 k-points, spin-polarised): 40 s on 16 vCPUs (AMD EPYC).", "Together these used 19 vCPU-minutes."]}}